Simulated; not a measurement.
{"film": "amorphous In–Si oxide (In:Si = 14:1)", "defect": "one added H", "series": "Added H atoms in amorphous In–Si oxide (In:Si = 14:1), from site to site", "method": "Plane-wave PAW DFT in our DFT code, at the one k-point (¼, ¼, ¼) and at the film's own fixed lattice. r²SCAN found the structures, with the middle of a smooth cutoff at 330 eV in the searches and then at 540 eV. HSE06, DD-PBE0 and HISS are single points at those structures, at 510 eV. DD-PBE0 has 1/ε∞ = 0.252 of exact exchange, by the film's calculated ε∞, and HISS is a double range-separated hybrid. An even number of electrons was relaxed without spin, and then tested for a lower magnetic state in r²SCAN, but in the hybrids only at saddles with a narrow gap. \"HSE06, relaxed\" is no single point, but has each structure converged again in HSE06. At each charge DFT relaxed starting structures about the site, and for a full shell that stayed there a learned potential proposed more. The lowest form at the site was taken, which needn't be the lowest in the cell. Where hops were searched, it then settled, step by step, into any lower minimum that it reaches with its electrons kept, either over less than 0.2 eV or, if that minimum is no hop away, by a way no higher than its lowest hop. Values are for the settled form unless they say otherwise. H was searched throughout one sphere, of radius 3.5 Å about an O, so its forms lie at different places. At +1 it's a hydroxyl. At −1 it was searched as H⁻ on metal, and separately as a hydroxyl beside two electrons that metals trap within 4.2 Å of the H, and a level takes the lower of those in each method unless it says otherwise. That second search mostly began by drawing two metals together as the O between them made way, or by making room for a lone pair on any Sn, Sb or Ge. It had no learned potential, hops or settling, so how fast its form arises is unknown, and charge 0 wasn't started from it. A formation energy has the Fermi level at the conduction edge, counts O from ½O₂ and H from ½H₂ at rest, and has Kumagai and Oba's correction for a charge's images. A level (q/q′) is the Fermi level at which those charges tie. Levels are counted from the same method's conduction edge in the perfect cell, with its atoms at rest, so a negative one is in the gap and a positive one in the band. That edge is at Γ, from a 2×2×2 mesh. Electrons that spread over more than a quarter of the atoms are the band's, and give no value. Atoms' shares and charges, lengths and harmonic wavenumbers are r²SCAN's. A free energy adds the ideal gas and three modes for each atom that comes or goes, and no other change in the film's vibrations or edges. To see whether the glass itself had relaxed, each full shell's form was undone, with any missing O put back in the best of up to 25 holes. A form one hop away wasn't, and may include such a gain. It's the end of one of the lowest few hops, and others may end lower. A metal counts as bonded to O and to H within 2.65 and 2.45 Å for In and 2.15 and 1.95 Å for Si. A bond to O is broken or made if it passes that by 0.15 Å on both sides. Coordinates are in Å from the O, the vacant site, the H or the middle of two H.", "film's_making": "The film is modelled by 6 cubic and periodic cells of 152 atoms, with no surface and no hydrogen of their own. They're fully oxidised (In at +3, Si at +4), so no cation dopes them, and they have no carriers. A learned potential cooled each from a melt, at 30 K/ps from 1,900 to 700 K, at no pressure. Its cations began mixed at random, and cells so small can't show whether they would separate. 1 more of this film's cells was dropped for beginning to crystallise. r²SCAN relaxed the cells to zero pressure, though a cube keeps a shear stress, mostly of 1 to 2 GPa, and aged them: it put a vacancy (neutral, and +2) or a proton at each O, or a hydride beside each metal atom, relaxed, undid that and relaxed again, and kept forms that were over 0.04 eV lower with no O–O or metal–metal bond. A wider search can still find lower ones. A sputtered or ALD film isn't made so, and its structure may differ.", "known_errors": "A random sample of defects was repeated, across some tens of amorphous oxides of In or Sn with various other cations. At the same structures, 34 r²SCAN levels differed in VASP by 0.03 eV, and 70 formation energies by 0.05 (root mean squares; 2 and 4% of the gap). From each method's conduction edge, 136 levels lay on average 0.53 eV higher in r²SCAN than in the RPA with G₀W₀'s edge, and 0.38 higher in HSE06 (20 and 14% of G₀W₀'s gap). DD-PBE0's and HISS's differed from the RPA's by 2 and 4% of it (root mean squares), though their gaps are 19 and 23% wider. None of those was a one-electron level, or that of a hydroxyl's own search. At 16 sites in ten oxides with other cations than In, Ga and Zn, about 50% more starts were added to r²SCAN's search for a hydroxyl at −1. Fourteen kept their energy within 0.05 eV. One came out 0.09 eV higher, and one 0.74 lower, which lowers its level by about a third of r²SCAN's gap. The following tests are of the same methods in amorphous In–Ga–Zn oxides. At 34 sites r²SCAN's search was repeated with twice the effort and another seed. Of their 60 forms, 49 kept their energy within 0.05 eV. Seven came out lower, by up to 0.4 eV (about 30% of r²SCAN's gap), and four higher, by up to 0.75. Forms in five compositions were relaxed again in cells eight times as large, in r²SCAN at the lower cutoff and with no new search. Some bare vacancies then gave their electrons to the band, and fell by 0.4 to 1.5 eV (30% of r²SCAN's gap or more), so the small cell can hold forms that a film wouldn't. They were all three neutral ones whose filled level lay within 0.3 eV of the conduction edge, three of 13 from there to 0.7, and seven of nine at +1 within 0.6, but none of 13 deeper forms. With electrons kept at the defect, 39 levels moved by 0.05 eV (root mean square; 4% of that gap), and 81 formation energies by 0.06, but 20 others, in which more than five atoms move over 0.5 Å, by 0.18 (15%). Those tests were made before the hydroxyl was searched at −1. With about twice the starts its energy stayed within 0.05 eV at 17 of 24 sites, fell at six, by up to 0.3 eV (about 25% of r²SCAN's gap), and rose at one, by 0.4. A site then also starts from the whole cell's other minima, which lowered about one in eight, by a median of 0.3 eV and up to 1.2. Others may be missed by as much. In cells eight times as large, 20 forms with two electrons trapped beside one H were relaxed again too. Five of the nine whose filled level lay over r²SCAN's conduction edge or within 0.3 eV of it gave them to the band, but none of 11 deeper ones. With their electrons kept, their levels moved by 0.05 eV (root mean square; 3% of r²SCAN's gap). With the hydroxyl, 13 r²SCAN levels differed in VASP by 0.02 eV (2% of the gap), and 11 lay on average 0.57 eV over the RPA's, HSE06's 0.36 over, DD-PBE0's 0.04 under and HISS's 0.06 over (19, 12, 1 and 2% of G₀W₀'s gap). The correction for images puts its whole charge at the H, which by a model of two point charges lowers its level by about 0.02 eV.", "lab_check": "Nothing that this method gives for defects in this film has been checked against measurements. Against six measured amorphous oxides with Sn or Mg, HSE06's gaps were on average 31% too narrow, and HISS's and DD-PBE0's 12 and 15% off (root mean squares). What follows is of the same method in oxides of In, Ga and Zn alone. We found no measured thermodynamic level or formation energy of this defect in an amorphous film, so those and their trends with composition are unchecked. r²SCAN and HSE06 make H a shallow donor in crystalline ZnO, In₂O₃ and β-Ga₂O₃, as H or muonium is observed to be, while DD-PBE0 and HISS put its (+1/−1) level 0.3 eV under β-Ga₂O₃'s conduction edge. In dense amorphous InGaZnO₄ each method makes the lowest H⁺ stabler than the lowest H⁻ up to the conduction edge, in all eight cells, and in HSE06 no neutral atom was stable at any of 58 sites, as measured carriers and muons imply. A hydroxyl beside two trapped electrons, which was searched after that check, is stabler than the cell's lowest H⁺ at the edge in one of them in DD-PBE0 and HISS, and in none in r²SCAN or HSE06. With no bar set, H⁻'s filled level there (at the 50 or so sites where it stood out from the valence band) was on average 27% shallower in HSE06 than a measured state that grows with H but may be OH's, and 3 to 6% deeper in HISS and DD-PBE0. Five of hydrogen's harmonic wavenumbers in crystalline ZnO and In₂O₃ were 5.3% from measured ones in r²SCAN (root mean square, with the stretches' anharmonicity taken out), which just misses our bar of 5%. HSE06's gap of amorphous InGaZnO₄ is 21% under measured ones, and DD-PBE0's and HISS's are 8 to 9% over.", "cell": {"atoms": "In56 Si4 O92", "side_Å": 12.58, "film's_density_g/cm³": 6.66}, "site": "cell 6, site 100, an O that was chosen at random, apart from its cell's others", "cell's_gap_eV": {"r²SCAN": 0.95, "HSE06": 1.94, "DD-PBE0": 2.65, "HISS": 2.92, "HSE06, relaxed": 2.03}, "calculated_static_permittivity_in_the_correction": 15.2, "charges": [{"charge": "+1", "starting_structures": "53, of which 9 went to another place or bonding", "hydrogen_is": "a hydroxyl", "hydrogen": [{"nearest_O_Å": 1.019, "next_O_Å": 1.53, "between_those_O_Å": 2.54, "nearest_O's_metals": "In at 2.11 Å (5 O), In at 2.24 Å (6 O), In at 2.51 Å (6 O)", "Bader_charge_e": 0.63}], "from_the_chosen_site_Å": 3.37, "film's_change": {"furthest_move": "O by 0.74 Å", "move_over_0.5_Å": "1 O", "bonds_broken": "1 In–O"}, "atoms_within_3.5_Å_xyz": "H 0.00 0.00 0.00; O 0.67 0.28 -0.72; O -1.08 -0.34 1.02; In -0.24 -0.50 -2.46; O 1.06 -2.20 0.67; In 2.49 -0.93 -0.24; In 1.23 2.42 0.45; In -2.39 -1.42 -0.26; In 0.00 -1.61 2.34; O -1.07 -2.20 -1.64; O 1.19 0.13 2.87; O 2.85 1.14 0.53; O -0.87 1.58 -2.60; In -2.33 1.02 1.98; O -3.14 0.82 -0.06; O -0.50 3.34 -0.22", "H's_wavenumbers_cm⁻¹": [2647, 1272, 1062], "formation_energy_eV": {"r²SCAN": -1.7, "HSE06": -1.68, "DD-PBE0": -1.37, "HISS": -1.43, "HSE06, relaxed": -1.63}, "of_which_the_images'_correction_in_r²SCAN_eV": 0.1, "to_add_for_a_free_energy_eV": {"for its H, against 0.05 bar of H₂": {"100 °C": 0.43, "250 °C": 0.55}}}, {"charge": "0", "searched_without": "any start from the hydroxyl beside trapped electrons, which with one electron may be a form too, and the lowest", "starting_structures": "2, of which 2 gave electrons to the conduction band", "no_form": "r²SCAN found none here, and the hybrids weren't tried."}, {"charge": "−1", "starting_structures": "45, of which 4 went to another place or bonding and 18 gave electrons to the conduction band", "hydrogen_is": "H on metal", "hydrogen": [{"nearest_O_Å": 2.3, "its_metals": "In at 1.87 Å (5 O), In at 2.08 Å (5 O), In at 2.43 Å (6 O)", "Bader_charge_e": -0.48}], "from_the_chosen_site_Å": 1.8, "film's_change": {"furthest_move": "O by 0.52 Å", "move_over_0.5_Å": "1 O", "bonds_made": "1 In–O"}, "H's_wavenumbers_cm⁻¹": [1479, 799, 584], "highest_filled_Kohn–Sham_level_with_over_8%_on_H,_where_near_or_over_the_valence_edge_eV": {"r²SCAN": -0.74, "HSE06": -1.55, "DD-PBE0": -2.25, "HISS": -2.33, "HSE06, relaxed": -1.62}, "formation_energy_eV": {"r²SCAN": 1.45, "HSE06": 1.32, "DD-PBE0": 1.0, "HISS": 0.89, "HSE06, relaxed": 1.29}, "of_which_the_images'_correction_in_r²SCAN_eV": 0.08, "to_add_for_a_free_energy_eV": {"for its H, against 0.05 bar of H₂": {"100 °C": 0.29}}}, {"charge": "−1", "starting_structures": "85, of which 73 gave electrons to the conduction band, 3 trapped their charge elsewhere in the film and 4 went to another place or bonding", "hydrogen_is": "a hydroxyl", "hydrogen": [{"nearest_O_Å": 1.041, "between_those_O_Å": 2.48, "nearest_O's_metals": "In at 2.20 Å (5 O), In at 2.21 Å (6 O), In at 2.36 Å (6 O)", "Bader_charge_e": 0.63}], "trapped_electrons": {"of_the_highest_filled_level": "In with 5 O has 14% (and gains 0.41 e), In with 5 O has 10% (and gains 0.30 e), In with 5 O has 10% (and gains 0.26 e)", "closest_of_those_metals": "In–In at 2.86 Å, against 3.14 in the perfect film"}, "from_the_chosen_site_Å": 3.16, "film's_change": {"furthest_move": "O by 3.04 Å", "move_over_0.5_Å": "5 O and 2 In", "bonds_broken": "4 In–O", "bonds_made": "2 In–O"}, "H's_wavenumbers_cm⁻¹": [2257, 1315, 1158], "trapped_electrons'_Kohn–Sham_level_eV": {"r²SCAN": 0.16, "HSE06": -0.19, "DD-PBE0": -0.82, "HISS": -0.54}, "of_which_the_images'_correction_in_r²SCAN_eV": 0.08, "relaxed_at_+1,_in_r²SCAN_at_the_lower_cutoff": {"over_the_form_given_at_+1_eV": 2.69, "film's_furthest_atom_from_its_first_place_Å": 2.76}}], "level_(+1/−1)_from_the_conduction_edge_eV": {"r²SCAN": 1.57, "HSE06": 1.5, "DD-PBE0": 1.18, "HISS": 1.16, "HSE06, relaxed": 1.46}, "that_level_with_each_form_at_−1_eV": {"searched as H⁻ on metal": {"r²SCAN": 1.57, "HSE06": 1.5, "DD-PBE0": 1.18, "HISS": 1.16, "HSE06, relaxed": 1.46}}, "stable_charge_at_the_conduction_edge,_before_any_hop": {"r²SCAN": "+1", "HSE06": "+1", "DD-PBE0": "+1", "HISS": "+1", "HSE06, relaxed": "+1"}, "those_methods_agree_on_it": true, "notes": ["In the second form at −1, in r²SCAN and HSE06, the highest filled level lies over the conduction edge or within 0.3 eV of it, so in a larger cell the band may take its electrons.", "In the second form at −1, relaxing in HSE06 led to another structure, with a move of 0.6 Å, so that has no value.", "In the second form at −1, a start whose charge was trapped further off, and so doesn't count as this defect's, lay 0.5 eV lower in the search.", "In the second form at −1, the film doesn't go back once the defect is undone, but in r²SCAN stays 2.74 eV over where it began."], "note_on_the_runs": "A run of rough relaxations has up to four, with the time of all and the steps of the longest.", "run_times": ["rough r²SCAN relaxations of a search, in our DFT code, 55 runs (152 to 153 atoms): 81 to 2,136 s each on 4 vCPUs (AMD EPYC, Intel Xeon).", "relaxations with a learned potential, and not DFT, 2 runs (153 atoms): 6 to 7 s each on one shared H100.", "r²SCAN relaxation and single point, in our DFT code, 5 runs (152 to 153 atoms): 179 to 499 s each on 8 vCPUs (AMD EPYC, Intel Xeon).", "single points in HSE06, DD-PBE0, HISS, with the search for lower states, in our DFT code, 4 runs (152 to 153 atoms): 41 to 48 s each on one H100.", "HSE06 relaxation and single point, in our DFT code, 4 runs (152 to 153 atoms): 23 to 25 s each on one H100.", "r²SCAN force constants by finite differences, in our DFT code, 3 runs (153 atoms): 152 to 429 s each on 8 vCPUs (AMD EPYC, Intel Xeon).", "the molecule H₂ in each method, in our DFT code (2 atoms): 55 s on one H200.", "single points in r²SCAN, HSE06, DD-PBE0, HISS, with the search for lower states, in our DFT code (152 atoms): 105 s on one H100.", "single points in HSE06, with the search for lower states, in our DFT code (152 atoms): 44 s on one H100."]}